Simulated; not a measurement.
{"formula": "BaNiUS4", "space_group": "P-1", "property": "orbital make-up of the electronic states", "method": {"name": "r²SCAN, with Löwdin's projections of the states", "program": "our DFT code", "known_error": "In our tests on 61 crystals, our DFT code and VASP agreed within 0.05 eV on a centre and 1 point on a share nine times in ten, but another choice of orbitals often changes a share by 10 to 60% of itself, and typically moves a centre by 0.1 eV, or by 0.3 for an early metal's d and 0.7 for a metal's p."}, "notes": ["Our DFT code projects the states on free atoms' orbitals, made orthogonal by Löwdin's method, and our own script averages over energy, so counts and shares are approximate.", "A shell's centre is the mean energy of the middle 80% of its filled states, over all its element's atoms, and its marks are the means around their 10% and 90% points. Its count includes its share of the bonds, so a formally empty shell has one too.", "Energies are from the valence-band top, and states are counted down to −12 eV, or −17 for Ba 5p, U 6d and S 3p. A shell may have gaps between its marks, so its centre is a mean and needn't be a level. Weight in a distant band can pull a mark far out, and the centre too.", "In reality the 5f states of U are much changed by spin–orbit coupling and by correlation, which are left out, so their figures are only a rough guide.", "The shares of the highest filled and the lowest empty state are means over any states that are degenerate with them. Those within 0.3 eV can differ, since a flatter band nearby can outweigh that state.", "The rest of the states lies in shells that aren't named, such as most elements' outer s, or in no orbital, as between the atoms. Most metals' empty p shells aren't projected on, so their neighbours' counts and shares take in part of that weight.", "The empty d shell of Ba is projected on for the shares, and not for the counts.", "The d shells of Ba and U are wide enough to take in part of the neighbours' states, so their weight in the filled states can be too high.", "These states are calculated without spin–orbit coupling, which would split Ba 5p.", "The remaining notes are on the crystal's structure and ground state.", "A partly filled 5f shell has several states in r²SCAN, and a calculation can end in one that is up to 0.1 eV per atom above the lowest, with another gap and another ranking of the magnetic orders. An order of the 5f electrons can distort a crystal far more here than it really does: in our tests it strained a cubic one by 3.5%.", "The ground state's moments on uranium are the spins alone, without the orbital moments that spin–orbit coupling brings. The real moments on uranium, and their order, may be quite different, or they may vanish.", "r²SCAN puts the filled 5f levels of uranium too high and the empty ones too low, so the real gap may be much wider than r²SCAN's.", "The ground state's two gaps alone don't show whether spin–orbit coupling has inverted the bands.", "r²SCAN can choose the wrong magnetic order, or give one to a crystal that really has none."], "structure": {"cell": {"a": 6.289, "b": 6.503, "c": 8.532, "alpha": 88.52, "beta": 70.78, "gamma": 84.28}, "sites": [["Ba", "2i", 0.2502, 0.2485, 0.4369], ["Ni", "2i", 0.2254, 0.7423, 0.1796], ["U", "2i", 0.2339, 0.2104, 0.9377], ["S", "2i", 0.0059, 0.5026, 0.7978], ["S", "2i", 0.0336, 0.9858, 0.7742], ["S", "2i", 0.4222, 0.7469, 0.3515], ["S", "2i", 0.443, 0.7835, 0.9209]], "relaxed_in": "r²SCAN", "starting_structure": "a calculated one from the Alexandria database"}, "values": {"filled_shells": {"Ba 5p": {"electrons_per_atom": 6.0, "centre_eV": -13.18, "lower_mark_eV": -13.8, "upper_mark_eV": -12.2}, "Ni 3d": {"electrons_per_atom": 8.5, "centre_eV": -2.44, "lower_mark_eV": -4.3, "upper_mark_eV": -0.7}, "U 6d": {"electrons_per_atom": 2.5, "centre_eV": null, "lower_mark_eV": null, "upper_mark_eV": -1.6}, "U 5f": {"electrons_per_atom": 2.9, "centre_eV": -0.95, "lower_mark_eV": -3.0, "upper_mark_eV": -0.2}, "S 3p": {"electrons_per_atom": 4.7, "centre_eV": -3.06, "lower_mark_eV": -4.8, "upper_mark_eV": -1.1}}, "shares_within_0.3_eV_of_the_valence_band_top_percent": {"U 5f": 49, "Ni 3d": 25, "S 3p": 19, "U 6d": 3, "Ba 5d": 2, "the rest": 3}, "shares_within_0.3_eV_of_the_conduction_band_bottom_percent": {"U 5f": 52, "Ni 3d": 25, "S 3p": 14, "U 6d": 4, "Ba 5d": 2, "the rest": 3}, "shares_of_the_highest_filled_state_percent": {"U 5f": 43, "Ni 3d": 30, "S 3p": 16, "U 6d": 6, "Ba 5d": 3, "the rest": 2}, "shares_of_the_lowest_empty_state_percent": {"Ni 3d": 35, "U 5f": 30, "S 3p": 17, "U 6d": 9, "Ba 5d": 4, "the rest": 5}}, "ground_state": {"method": "r²SCAN", "program": "our DFT code", "energy_above_hull_meV_per_atom": 59, "magnetic_order": "ferrimagnetic"}, "notes_on_the_results": {"notes": ["Part of U 6d lies far down, among the s bands, which pull its lower mark down to −12.9 eV, and can pull its centre too, which comes out at −5.11 eV, so neither is given as a value.", "The highest energy at which Ba 5p holds most of the states is −13.08 eV, with no empty range between that and the next filled states.", "The remaining notes are on the crystal's structure and ground state.", "The crystal's relaxation began in space group P2_1/m with 14 atoms in the primitive cell, and didn't keep that symmetry."]}, "run_times": {"this_property": ["Our DFT code, r²SCAN single point with density of states, 2 runs (28 atoms, 4×4×4 k-mesh, 294-point k-mesh for the density of states, spin-polarised): 17 to 20 min each on 32 vCPUs (Intel Xeon).", "Of these, the runs added for the analysis of the shells (methods run: r²SCAN) used 8.9 vCPU-hours.", "Of these, the runs added for the analysis of the band edges (methods run: r²SCAN) used 11 vCPU-hours.", "A calculation may also rest on runs that weren't added for it."]}}